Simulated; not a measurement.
{"formula": "RbBiSiS4", "space_group": "P2_1/c", "property": "refractive index and optical absorption", "method": {"name": "r²SCAN+rVV10 by independent particles, moved to HSE06's gap, without excitons, local fields, phonons or spin–orbit coupling", "program": "dft", "known_error": "In our tests on 54 crystals with direct gaps over 1.2 eV, it missed the refractive index measured below the gap by 3% on average, while Abbe numbers were about a quarter too high, and absorption near the edge was often only half the measured."}, "notes": ["If p, d or f levels of Bi form a band edge, spin–orbit coupling mixes them, which can brighten a weak or forbidden transition, though not one that parity forbids, and can shrink the spread between polarisations.", "The onsets share the error of HSE06's gap. In our tests on 56 compounds of Tl, Pb or Bi, HSE06 without spin–orbit coupling missed the measured gap by 0.5 eV on average, and was usually too wide.", "Coordinates of k are in the reciprocal axes of the conventional cell.", "The remaining notes are on the crystal's structure and ground state.", "Without spin–orbit coupling, the gap in r²SCAN+rVV10 of a compound of Pb, Bi or Po can be far wider than the real one, as it is in PbTe and Bi₂Te₃.", "With spin–orbit coupling a gap in r²SCAN+rVV10 is usually too narrow, so it needn't be nearer the real one than the gap without."], "caution": "Some of these results are doubtful; see the notes after them.", "values": {"refractive_index_at_long_wavelengths": 2.46, "electronic_permittivity": 6.06, "refractive_index_at_589_nm": 2.65, "refractive_index_at_589_nm_by_polarisation": {"nearly perpendicular to the ab plane": 2.52, "along b": 2.68, "at 8° from a": 2.74}, "birefringence_at_long_wavelengths": 0.152, "birefringence_at_589_nm": 0.214, "abbe_number": 9.6, "onset_of_direct_absorption_at_1_per_μm_eV": 3.03, "onset_above_band_gap_eV": 0.32, "onset_of_direct_absorption_at_10_per_μm_eV": 3.43, "direct_absorption_at_589_nm_per_μm": 0, "efficiency_of_an_ideal_solar_cell_0.5_μm_thick_by_direct_absorption_percent": 4.2}, "structure": {"cell": {"a": 6.47, "b": 6.731, "c": 17.745, "beta": 108.33}, "sites": [["Rb", "4e", 0.219, 0.2534, 0.4655], ["Bi", "4e", 0.2617, 0.2051, 0.2226], ["Si", "4e", 0.2971, 0.7304, 0.8412], ["S", "4e", 0.0944, 0.7555, 0.414], ["S", "4e", 0.0978, 0.685, 0.7205], ["S", "4e", 0.4775, 0.5065, 0.1351], ["S", "4e", 0.4914, 0.509, 0.3557]], "relaxed_in": "r²SCAN+rVV10", "starting_structure": "a measured one from the Crystallography Open Database"}, "ground_state": {"method": "r²SCAN+rVV10", "program": "dft", "energy_above_hull_meV_per_atom": 0, "magnetic_order": "none"}, "notes_on_the_results": {"notes": ["Every transition is moved up by 0.49 eV, which makes the least direct gap 2.86 eV, as in HSE06. The band gap in HSE06 is 2.71 eV, and without phonons nothing is absorbed between the two.", "The transition across r²SCAN+rVV10's least direct gap, at the zone-boundary point k = (0.5, 0, 0), is weak: its Kane energy 2|p|²/m is 0.16 eV, as a mean over polarisations. That is summed over the 2 transitions within about 0.03 eV of the lowest. The first transition at that point whose mean Kane energy is 1 eV or more lies 0.84 eV higher.", "Some polarisation reaches 1 per μm at 2.94 eV, and at 3.38 eV all of them do, a spread of 0.43 eV. The first polarisation lies along b and the last at 34° from c, 90° apart.", "Up to 10 eV, the mean ε₂, smoothed by 0.1 eV, has peaks of 9.4 at 4.4 eV and 6.2 at 7.4 eV.", "Sunlight (AM1.5G) offers 3.9 mA/cm² above the band gap of 2.71 eV, of which a film 500 nm thick on a mirror, with no reflection at its front, absorbs 1.9 by direct transitions. With only the radiative loss of a perfect absorber with that gap, a film's efficiency would be 4.2%.", "Spin–orbit coupling, which is left out, narrows the least direct gap by 0.48 eV, and may move the onsets by as much. The Abbe number would be lower, with the edge so near to blue light. A solar cell's efficiency could be far from this one."]}, "run_times": {"this_property": ["HSE06 single point with band energies (28 atoms, 18 k-points, bands at 7 k-points): 48 s on 32 vCPUs (AMD EPYC).", "r²SCAN+rVV10 single point with independent-particle optics, 2 runs (28 atoms, 30 k-points): 28 s (1 k-point for the optics, 50 empty bands) and 6.2 min (132 empty bands, k·p interpolation between the k-points) on 16 vCPUs (AMD EPYC).", "Together these used 2.2 vCPU-hours."]}}